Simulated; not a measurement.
{"formula": "C11H12Cl3N2O2PS", "space_group": "P-1", "property": "refractive index and optical absorption", "method": {"name": "r²SCAN+rVV10 by independent particles, moved to HSE06's gap, without excitons, local fields, phonons or spin–orbit coupling", "program": "dft", "known_error": "In our tests on three crystals of molecules or rare-gas atoms the refractive index was 6 to 9% too high, partly because their relaxed cells are denser than the measured ones."}, "notes": ["Local fields, which are strong in a molecule or a molecular ion, would lower the index most along its bonds, and can halve the birefringence, though they hardly changed a carbonate's.", "The onsets rest on HSE06's gap, which is too narrow in such crystals, and leave out excitons, which lower a real edge and so take back much of that error, or reverse it. In our two tests, that gap lay 0.3 and 0.4 eV above the measured edge of absorption.", "The remaining notes are on the crystal's structure and ground state.", "In a crystal of molecules, the gap in r²SCAN+rVV10 was typically 35 to 45% narrower than by G₀W₀ in our tests."], "structure": {"cell": {"a": 7.503, "b": 7.799, "c": 13.809, "alpha": 101.6, "beta": 100.45, "gamma": 104.68}, "sites": [["C", "2i", 0.0217, 0.2501, 0.0403], ["C", "2i", 0.0492, 0.8519, 0.8095], ["C", "2i", 0.0716, 0.3573, 0.6812], ["C", "2i", 0.1361, 0.1829, 0.1908], ["C", "2i", 0.2847, 0.1623, 0.2687], ["C", "2i", 0.3094, 0.2485, 0.3714], ["C", "2i", 0.3675, 0.3139, 0.0922], ["C", "2i", 0.3966, 0.0505, 0.2419], ["C", "2i", 0.4393, 0.8821, 0.5815], ["C", "2i", 0.4473, 0.2266, 0.4458], ["C", "2i", 0.4668, 0.9715, 0.6834], ["H", "2i", 0.1016, 0.6817, 0.081], ["H", "2i", 0.1168, 0.9016, 0.7538], ["H", "2i", 0.1453, 0.3401, 0.932], ["H", "2i", 0.16, 0.3742, 0.7566], ["H", "2i", 0.2213, 0.3337, 0.3924], ["H", "2i", 0.3314, 0.8985, 0.5233], ["H", "2i", 0.37, 0.2734, 0.0122], ["H", "2i", 0.3727, 0.9745, 0.1634], ["H", "2i", 0.383, 0.0611, 0.7046], ["H", "2i", 0.4682, 0.5897, 0.2446], ["H", "2i", 0.462, 0.2564, 0.1359], ["H", "2i", 0.4665, 0.2951, 0.5252], ["P", "2i", 0.4613, 0.5657, 0.1388], ["O", "2i", 0.3246, 0.6549, 0.0931], ["O", "2i", 0.3379, 0.3806, 0.8724], ["N", "2i", 0.0213, 0.2958, 0.9537], ["N", "2i", 0.1757, 0.2409, 0.1048], ["S", "2i", 0.18, 0.811, 0.9145], ["Cl", "2i", 0.0596, 0.1409, 0.6044], ["Cl", "2i", 0.1574, 0.6371, 0.3064], ["Cl", "2i", 0.1819, 0.5361, 0.6308]], "relaxed_in": "r²SCAN+rVV10", "starting_structure": "a measured one from the Crystallography Open Database"}, "values": {"refractive_index_at_long_wavelengths": 1.77, "electronic_permittivity": 3.13, "refractive_index_at_589_nm": 1.81, "refractive_index_at_589_nm_by_polarisation": {"nearly perpendicular to the ac plane": 1.68, "at 22° from c": 1.83, "at 33° from a": 1.91}, "birefringence_at_long_wavelengths": 0.199, "birefringence_at_589_nm": 0.229, "abbe_number": 25, "onset_of_direct_absorption_at_1_per_μm_eV": 4.29, "onset_above_band_gap_eV": 0.03, "onset_of_direct_absorption_at_10_per_μm_eV": 4.3, "direct_absorption_at_589_nm_per_μm": 0, "efficiency_of_an_ideal_solar_cell_0.5_μm_thick_by_direct_absorption_percent": 0.0}, "ground_state": {"method": "r²SCAN+rVV10", "program": "dft", "energy_above_hull_meV_per_atom": 287, "magnetic_order": "none"}, "notes_on_the_results": {"notes": ["Every transition is moved up by 0.83 eV, which makes the least direct gap 4.29 eV, as in HSE06. The band gap in HSE06 is 4.26 eV, and without phonons nothing is absorbed between the two.", "The transition across r²SCAN+rVV10's least direct gap, at Γ, is weak: its Kane energy 2|p|²/m is 0.56 eV, as a mean over polarisations. The first transition at that point whose mean Kane energy is 1 eV or more lies 0.78 eV higher. But absorption is strong just above that gap, so the transition across the least direct gap doesn't describe the edge.", "Some polarisation reaches 1 per μm at 4.29 eV, and at 4.98 eV all of them do, a spread of 0.69 eV. The first polarisation lies at 17° from a and the last at 28° from b, 80° apart.", "Up to 11 eV, the mean ε₂, smoothed by 0.1 eV, has peaks of 1.6 at 4.7 eV, 2.1 at 5.5 eV, 2.5 at 6.1 eV and 2.4 at 9.3 eV.", "The remaining notes are on the crystal's structure and ground state.", "Its volume ends 5% smaller than in the measured structure from which it began. The calculation leaves out thermal and zero-point expansion."]}, "run_times": {"this_property": ["HSE06 single point with band energies (64 atoms, 8 k-points, bands at 4 k-points): 80 s on 32 vCPUs (Intel Xeon).", "r²SCAN+rVV10 single point with independent-particle optics (64 atoms, 24 k-points, 12-point k-mesh for the optics, 279 bands, k·p interpolation between the k-points): 50 s on 16 vCPUs (AMD EPYC).", "r²SCAN+rVV10 single point with independent-particle optics (64 atoms, 24 k-points, 1 k-point for the optics, 94 empty bands): 48 s on 16 vCPUs (AMD EPYC).", "Together these used 69 vCPU-minutes."]}}